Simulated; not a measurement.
{"title": "Co-reactant's ligand exchange, on hydroxylated monoclinic HfO₂(001), with 7.6 bridging OH per nm²: first ZrCp(NMe₂)₃ binds at O–H and loses NMe₂ as HNMe₂; and in this step H₂O replaces the grafted group's NMe₂ with OH, releasing HNMe₂", "sort": "co-reactant's ligand exchange", "process": "Steps of this sort occur in a co-reactant's half-cycle of atomic layer deposition. These molecules and this surface are one of many combinations that were calculated for comparison, and need not be a working process.", "equation": "O–Zr(C₅H₅)(NMe₂)₂* + H₂O → O–Zr(C₅H₅)(NMe₂)(OH)* + HNMe₂", "notation": "A star marks what is bound to the surface. The atoms before a grafted atom count the surface's hydrogens that its ligands have taken, and it may be bonded to more. Cp is cyclopentadienyl and NMe₂ is dimethylamido.", "surface": "hydroxylated monoclinic HfO₂(001), with 7.6 bridging OH per nm², carrying the product of O–H* + ZrCp(NMe₂)₃ → O–Zr(C₅H₅)(NMe₂)₂* + HNMe₂. Its Zr atom is bonded to two O and one OH of the face's own", "molecules": ["ZrCp(NMe₂)₃, (cyclopentadienyl)tris(dimethylamido)zirconium", "H₂O, water", "HNMe₂, dimethylamine"], "series": [{"series": "on several surfaces: first ZrCp(NMe₂)₃ binds at X–H and loses NMe₂ as HNMe₂; and in this step H₂O replaces the grafted group's NMe₂ with OH, releasing HNMe₂", "what_changes": "the surface", "here": "hydroxylated monoclinic HfO₂(001), with 7.6 bridging OH per nm²"}, {"series": "on hydroxylated monoclinic HfO₂(001), with 7.6 bridging OH per nm²: first M(C₅H₅)(NMe₂)₃ binds at O–H and loses NMe₂ as HNMe₂; and in this step H₂O replaces the grafted group's NMe₂ with OH, releasing HNMe₂", "what_changes": "the central atom M", "here": "Zr"}, {"series": "on hydroxylated monoclinic HfO₂(001), with 7.6 bridging OH per nm²: first a precursor of Zr binds at O–H and loses NMe₂ as HNMe₂; and in this step H₂O replaces the grafted group's NMe₂ with OH, releasing HNMe₂", "what_changes": "the rest of the precursor", "here": "ZrCp(NMe₂)₃"}], "method": {"slab": "The slab was cut from the bulk crystal, with 4 trilayers, of which the lowest is held. Water was split on it, at places that were sought with the learned potential PET-MAD and ranked in r²SCAN+rVV10. Its back has the same ending, which is held too. The cell has r²SCAN+rVV10's own lattice constants. For this record DFT relaxed all but the 36 held atoms of the slab's 148 (Hf₃₂ZrC₉H₃₂N₂O₇₂), in a periodic cell of 10.18 by 10.37 Å at 90° (1.06 nm²) that is 30 Å high. Any DFT that went into making the slab beforehand, as for its lattice constants, was done in our DFT code, another plane-wave PAW code.", "dft": "Plane-wave PAW DFT in VASP 6.6.1, with a cutoff of 500 eV, the Γ point alone, Gaussian smearing of 0.01 eV and a dipole correction. Each gas is one molecule in a box, at the same cutoff. The PAW datasets are VASP's C_GW_new, H_GW, Hf_sv_GW, N_GW_new, O_GW_new and Zr_sv_GW, whose projectors are applied in real space on slabs. Structures were converged on r²SCAN+rVV10's own forces, to 0.03 eV/Å unless a doubt says otherwise, by our optimiser, in which a learned potential only chooses the next point. Each energy is then a single point from a fresh start, with its total moment held at a whole number. Where a closed shell on a slab had orbitals that polarise easily, or a narrow gap, a start with opposed moments was tried too, and a triplet if that won, if the gap was narrow or, in r²SCAN+rVV10, if one atom had filled and empty levels close together. A molecule with a small gap was tried at other total moments. Other methods began from r²SCAN+rVV10's moments, and on a slab kept an open shell's total. The lowest state is given, and that search can miss a lower one. The values in HSE06-D3(BJ), rev-vdW-DF2 and RPBE are such single points on r²SCAN+rVV10's structures, and not those methods' own minima or saddles. RPBE has no dispersion term, so can put a state that dispersion binds, as it does a large adsorbed molecule, far too high. Short launches in RPBE start each run, seed its spins, and print the charges of r²SCAN+rVV10's orbitals, which they then hold still. Their energies and forces, of which VASP can warn, aren't used.", "search": "Paths were searched with the potential PET-MAD (PET-MAD-S 1.6, learned from r²SCAN without spin), with D3(BJ) added. From 8 choices of reacting atoms it relaxed 217 poses with the bonds half made, tried to climb from 32 of them to saddles, and drove the bonds from 20 other starts, and found 30 paths, repeats included. The choices were of these sorts: at the grafted Zr, with the molecule's hydrogen going straight to the NMe₂; at the grafted Zr, with the molecule's proton passed on by an OH bonded to two Hf; at the grafted Zr, with the molecule's proton passed on by an OH bonded to two Hf and one Zr. A second learned potential made 165 further searches for saddles and relaxed 200 poses of the adsorbed gas. The path that is given began as the second potential's proposal. 7 of the lowest paths were then tried in DFT. The record gives one that runs downhill from the gas if there is one, and otherwise the lowest, preferring those without side reactions. Each saddle has a negative curvature in DFT, and was followed down on both sides. A lower path, or another reaction altogether, may exist. Any barrier between the gas and the path's start wasn't searched for in DFT.", "zero_point_terms": "They are harmonic, from the vibrations of 15 atoms at and around the reacting bonds, with all the others held. Each is for r²SCAN+rVV10's own states, and needn't suit a method whose value is between others. DFT's are from central differences of 0.03 Å, which soften the turning of an X–H, so that a free H₂'s or HF's reads up to about 200i cm⁻¹. "}, "known_errors": ["This sort of step missed our check against measurements. Against 4 measured apparent activation energies, of silanes with silica's OH and of water with Al–CH₃, with zero-point terms added, r²SCAN+rVV10 was off by 0.27 eV on average (31% of their mean size), and too low in 2. On the same structures the error was 0.26 eV (30%) in HSE06-D3(BJ), 0.28 eV (33%) in rev-vdW-DF2, 0.48 eV (56%) in RPBE. Of 5 differences over 0.3 eV between those cases, r²SCAN+rVV10 had the right sign in 3, and was off by 0.45 eV (55%) on average. One reference was measured in supercritical CO₂, and one is our slope through two measured rates. No barrier of a metal precursor, or on a nitride, was checked. As a rough test of energies, one molecule's ligand exchanges in r²SCAN+rVV10 released this share of a whole cycle's measured heat, which includes the film's condensation: 72% for Al₂O₃. These checks, and any counts of repeated searches, are from calculations in our DFT code, another code. On our DFT code's structures for 81 cases, VASP's barriers and energies differed from that code's by a mean 0.016 eV in r²SCAN+rVV10 (1.4% of their mean size), by 0.009 eV or less in HSE06-D3(BJ) and RPBE (under 1%), and by 0.031 eV in rev-vdW-DF2 (3%). In the 38 quickest of 64 cases that were repeated whole, r²SCAN+rVV10's values differed by a median 0.013 eV (1%). But three of those searches ended with another path or site, and had values up to fourfold, or 1.5 eV, apart.", "In 97 random steps of this kind, searched with one potential, a second search with twice the tries found a path more than 0.1 eV lower, or one with no barrier, in 16, where barriers averaged 0.9 eV. Three slower ones hadn't ended, and neither search can find a mechanism that wasn't among its routes.", "In our DFT code, a finer k-mesh moved barriers and reaction energies by under 0.01 eV on average (under 1%), and by 0.17 eV at most.", "Energies are electronic ones, extrapolated to no smearing, with no zero-point, thermal or entropy terms and no spin–orbit coupling. They hold for this slab and coverage, and the slab's size wasn't varied for this case."], "doubts": ["Some of these results are doubtful; see the notes after them."], "reacting_bonds": {"site_and_mechanism": "at the grafted Zr, with the molecule's hydrogen going straight to the NMe₂", "bonds_to_form": ["H150–N141", "Zr120–O149"], "bonds_to_break": ["O149–H150"], "bonds_free_to_break_or_stay": ["Hf97–N141", "Zr120–N141"]}, "outcome": "One saddle was found on the path. The path's largest rise is from the path's end to the products apart.", "values": [{"quantity": "barrier", "definition": "The energy of the saddle less that of the adsorbed complex. The path itself starts 0.78 eV above the latter, and no barrier between those two was calculated.", "eV": {"r²SCAN+rVV10": 0.82, "HSE06-D3(BJ)": 0.79, "rev-vdW-DF2": 0.82, "RPBE": 0.84}, "agreement": "The slab's 3 methods with dispersion span 0.03 eV, or 4% of r²SCAN+rVV10's value.", "zero_point_term_to_add_eV": {"r²SCAN+rVV10": -0.01}}, {"quantity": "saddle's energy from the gas", "definition": "The energy of the saddle less that of the reactants apart. It's negative where the saddle lies below the gas's level.", "eV": {"r²SCAN+rVV10": -0.18, "HSE06-D3(BJ)": -0.07, "rev-vdW-DF2": -0.02, "RPBE": 0.63}, "agreement": "The slab's 3 methods with dispersion agree on the sign, and span 0.16 eV, or 89% of r²SCAN+rVV10's value. RPBE, without dispersion, has the opposite sign to r²SCAN+rVV10.", "zero_point_term_to_add_eV": {"r²SCAN+rVV10": 0.11}}, {"quantity": "reverse barrier", "definition": "The energy of the saddle less that of the path's end.", "eV": {"r²SCAN+rVV10": 1.09, "HSE06-D3(BJ)": 1.11, "rev-vdW-DF2": 1.06, "RPBE": 1.17}, "agreement": "The slab's 3 methods with dispersion span 0.05 eV, or 5% of r²SCAN+rVV10's value.", "zero_point_term_to_add_eV": {"r²SCAN+rVV10": -0.07}}, {"quantity": "largest rise", "definition": "Each method's own largest rise from one state to a later one, between the reactants and the products, among the states that it calculated. In r²SCAN+rVV10 it's from the path's end to the products apart.", "eV": {"r²SCAN+rVV10": 0.86, "HSE06-D3(BJ)": 0.81, "rev-vdW-DF2": 0.82, "RPBE": 0.84}, "agreement": "The slab's 3 methods with dispersion span 0.05 eV, or 6% of r²SCAN+rVV10's value.", "zero_point_term_to_add_eV": {"r²SCAN+rVV10": -0.12}}, {"quantity": "adsorption energy", "definition": "The energy of the adsorbed complex less that of the reactants apart. It's negative where the gas binds, before it reacts. Only places near the reacting sites were searched.", "eV": {"r²SCAN+rVV10": -1.0, "HSE06-D3(BJ)": -0.86, "rev-vdW-DF2": -0.84, "RPBE": -0.2}, "agreement": "The slab's 3 methods with dispersion agree on the sign, and span 0.16 eV, or 16% of r²SCAN+rVV10's value. RPBE, without dispersion, has the same sign as r²SCAN+rVV10.", "zero_point_term_to_add_eV": {"r²SCAN+rVV10": 0.12}}, {"quantity": "reaction energy", "definition": "The energy of the products apart less that of the reactants apart. It's negative where the step releases energy. The surface after was relaxed from this path's end, and may not be in its lowest form.", "eV": {"r²SCAN+rVV10": -0.41, "HSE06-D3(BJ)": -0.37, "rev-vdW-DF2": -0.43, "RPBE": -1.42}, "agreement": "The slab's 3 methods with dispersion agree on the sign, and span 0.06 eV, or 15% of r²SCAN+rVV10's value. RPBE, without dispersion, has the same sign as r²SCAN+rVV10.", "zero_point_term_to_add_eV": {"r²SCAN+rVV10": 0.06}}, {"quantity": "reaction energy to the lowest product found", "definition": "The same equation's energy, to the lowest product of a separate search over sites and conformers, which a learned potential proposed and DFT relaxed. No path to that product was calculated. This case's series take this value. Its route or site, before it relaxed: at the grafted Zr, with the molecule's hydrogen going straight to the NMe₂. In it Hf98 is bonded to O107, O92, O86, O103, O113, O149 and O83; O149 is bonded to H151, Zr120 and Hf98.", "eV": {"r²SCAN+rVV10": -1.25, "HSE06-D3(BJ)": -1.21, "rev-vdW-DF2": -1.22, "RPBE": -2.08}, "agreement": "The slab's 3 methods with dispersion agree on the sign, and span 0.04 eV, or 3% of r²SCAN+rVV10's value. RPBE, without dispersion, has the same sign as r²SCAN+rVV10."}, {"quantity": "reaction energy before anything leaves", "definition": "The energy of the path's end less that of the reactants apart.", "eV": {"r²SCAN+rVV10": -1.27, "HSE06-D3(BJ)": -1.19, "rev-vdW-DF2": -1.08, "RPBE": -0.53}, "agreement": "The slab's 3 methods with dispersion agree on the sign, and span 0.19 eV, or 15% of r²SCAN+rVV10's value. RPBE, without dispersion, has the same sign as r²SCAN+rVV10.", "zero_point_term_to_add_eV": {"r²SCAN+rVV10": 0.18}}, {"quantity": "desorption energy of what leaves", "definition": "The energy of the products apart less that of the path's end. It includes the surface's relaxation afterwards, and no barrier to it was searched for.", "eV": {"r²SCAN+rVV10": 0.86, "HSE06-D3(BJ)": 0.81, "rev-vdW-DF2": 0.65, "RPBE": -0.88}, "agreement": "The slab's 3 methods with dispersion agree on the sign, and span 0.21 eV, or 24% of r²SCAN+rVV10's value. RPBE, without dispersion, has the opposite sign to r²SCAN+rVV10.", "zero_point_term_to_add_eV": {"r²SCAN+rVV10": -0.12}}], "rate_constants": {"about": "log₁₀ of rates in s⁻¹ over one saddle at one site, by harmonic transition-state theory. Each takes its method's energies, and r²SCAN+rVV10's quantum vibrations of the atoms that the zero-point terms cover, with those under 50 cm⁻¹ raised to that. The spread is that of the methods with dispersion. It isn't the whole error, since tunnelling, other paths, anharmonic motion and the other atoms' entropy are left out. None is given where a barrier is too low for the theory, or from a molecule that the method binds by under 3kT. They haven't been checked against measurements, and aren't rates of growth or etching.", "tables": [{"of": "From the gas over the saddle. It's for a free site and an ideal gas at 1 Torr, and holds while adsorbed molecules mostly desorb again. None is given where they would mostly fill the site.", "rates": [{"celsius": 100, "log10_per_second": {"r²SCAN+rVV10": null, "HSE06-D3(BJ)": 1.8, "rev-vdW-DF2": 1.1, "RPBE": -7.7}}, {"celsius": 200, "log10_per_second": {"r²SCAN+rVV10": 3.0, "HSE06-D3(BJ)": 1.9, "rev-vdW-DF2": 1.3, "RPBE": -5.7}, "spread_in_decades": 1.7}, {"celsius": 300, "log10_per_second": {"r²SCAN+rVV10": 2.9, "HSE06-D3(BJ)": 1.9, "rev-vdW-DF2": 1.5, "RPBE": -4.3}, "spread_in_decades": 1.4}, {"celsius": 400, "log10_per_second": {"r²SCAN+rVV10": 2.8, "HSE06-D3(BJ)": 2.0, "rev-vdW-DF2": 1.6, "RPBE": -3.3}, "spread_in_decades": 1.2}]}, {"of": "From the adsorbed complex over the saddle. The molecule can desorb instead, so this doesn't rank gases by how readily they react.", "rates": [{"celsius": 100, "log10_per_second": {"r²SCAN+rVV10": 1.8, "HSE06-D3(BJ)": 2.2, "rev-vdW-DF2": 1.7, "RPBE": null}, "spread_in_decades": 0.5}, {"celsius": 200, "log10_per_second": {"r²SCAN+rVV10": 4.1, "HSE06-D3(BJ)": 4.5, "rev-vdW-DF2": 4.1, "RPBE": null}, "spread_in_decades": 0.4}, {"celsius": 300, "log10_per_second": {"r²SCAN+rVV10": 5.7, "HSE06-D3(BJ)": 6.0, "rev-vdW-DF2": 5.6, "RPBE": null}, "spread_in_decades": 0.4}, {"celsius": 400, "log10_per_second": {"r²SCAN+rVV10": 6.8, "HSE06-D3(BJ)": 7.0, "rev-vdW-DF2": 6.7, "RPBE": null}, "spread_in_decades": 0.3}]}, {"of": "Backwards from the path's end over the saddle. The molecule can desorb instead, so this doesn't rank gases by how readily they react.", "rates": [{"celsius": 100, "log10_per_second": {"r²SCAN+rVV10": -1.3, "HSE06-D3(BJ)": -1.6, "rev-vdW-DF2": -0.9, "RPBE": null}, "spread_in_decades": 0.7}, {"celsius": 200, "log10_per_second": {"r²SCAN+rVV10": 1.6, "HSE06-D3(BJ)": 1.4, "rev-vdW-DF2": 1.9, "RPBE": null}, "spread_in_decades": 0.5}, {"celsius": 300, "log10_per_second": {"r²SCAN+rVV10": 3.5, "HSE06-D3(BJ)": 3.3, "rev-vdW-DF2": 3.8, "RPBE": null}, "spread_in_decades": 0.5}, {"celsius": 400, "log10_per_second": {"r²SCAN+rVV10": 4.9, "HSE06-D3(BJ)": 4.7, "rev-vdW-DF2": 5.1, "RPBE": null}, "spread_in_decades": 0.4}]}]}, "notes": ["HSE06-D3(BJ)'s exact exchange is on VASP's coarser grid (PRECFOCK = Fast). "], "states": {"about": "All of these are r²SCAN+rVV10's, unless a key names another method. An atom's number is its place in the cell, and a bonded neighbour is any atom within about 1.3 times the sum of the covalent radii, which at a saddle can be a mere contact. Energies count from the surface before the step, with any arriving gas far away. An imaginary wavenumber is from DFT's curvature along a direction that the optimiser's model gave, so its size is roughly a lower limit. Stiff vibrations are the harmonic ones above 1300 cm⁻¹, of the atoms around the reacting bonds alone. A slab's gap and edges are those of the whole thin slab at its k-points, surface states and underside included, so they aren't the material's own. Where a molecule has no bound empty level, its LUMO is a state of its box. The dipole is the whole cell's, and is positive where its positive end is on top. Bader's charges are from VASP's smooth valence density, in basins that critic2 found, and in tests lay up to 0.23 e from those of our DFT code (about 6% of Si's, and 10% of H's). Bader's charges are left out where their basins were doubtful, and on a slab with covalent bonds between like atoms, where their signs can mislead. Hirshfeld's are on another scale, and are usually several times smaller. ", "in_order": [{"state": "the surface before the step", "is": "a minimum", "lengths_Å": {"Hf97–N141": 2.41, "Zr120–N141": 2.45}, "bonded_neighbours_Å": {"Hf97": "O91 2.02, O108 2.07, O102 2.10, O85 2.12, O112 2.23, O84 2.28, N141 2.41", "N141": "C142 1.47, C140 1.47, Hf97 2.41, Zr120 2.45"}, "hirshfeld_charges_e": {"N141": -0.24}, "gap_eV": {"r²SCAN+rVV10": 3.65, "HSE06-D3(BJ)": 4.64}, "band_edges_from_the_vacuum_eV": {"r²SCAN+rVV10": {"highest_filled": -5.27, "lowest_empty": -1.62}, "HSE06-D3(BJ)": {"highest_filled": -5.83, "lowest_empty": -1.19}}, "dipole_e_Å": 0.41}, {"state": "the arriving gas", "is": "a molecule of H₂O", "lengths_Å": {"O149–H150": 0.96}, "stiff_vibrations_per_cm": [1629, 3778, 3882], "bonded_neighbours_Å": {"O149": "H150 0.96, H151 0.96", "H150": "O149 0.96"}, "bader_charges_e": {"O149": -1.25, "H150": 0.62}, "hirshfeld_charges_e": {"O149": -0.31, "H150": 0.15}, "homo_lumo_gap_eV": {"r²SCAN+rVV10": 7.19, "HSE06-D3(BJ)": 7.95}}, {"state": "the adsorbed complex", "is": "a minimum off the path, the lowest that was found with the gas whole, which may lie at another site", "energy_eV": -1.0, "lengths_Å": {"O149–H150": 0.99, "O149–Hf100": 2.44, "H150–O106": 1.89}, "bonded_neighbours_Å": {"Hf100": "O105 1.98, O89 2.05, O87 2.11, O115 2.17, O104 2.19, O82 2.20, O149 2.44", "O106": "Hf99 2.00, Hf94 2.09", "O149": "H151 0.97, H150 0.99, Hf100 2.44", "H150": "O149 0.99"}, "hirshfeld_charges_e": {"O106": -0.46, "O149": -0.2, "H150": 0.14}, "gap_eV": {"r²SCAN+rVV10": 3.68, "HSE06-D3(BJ)": 4.66}, "dipole_e_Å": 0.54, "other_bonds_since_the_reactants": "Hf100–O149 formed"}, {"state": "the path's start", "is": "a minimum", "energy_eV": -0.22, "lengths_Å": {"H150–N141": 2.49, "Zr120–O149": 2.39, "O149–H150": 0.97, "Hf97–N141": 2.37, "Zr120–N141": 2.58}, "other_bonds_since_the_reactants": "Zr120–H135 parted"}, {"state": "the saddle", "is": "a saddle", "energy_eV": -0.18, "lengths_Å": {"H150–N141": 1.94, "Zr120–O149": 2.36, "O149–H150": 0.98, "Hf97–N141": 2.37, "Zr120–N141": 2.77}, "angles_deg": {"O149–H150–N141": 143, "Hf97–N141–H150": 125, "Zr120–N141–H150": 61, "H150–O149–Zr120": 85, "N141–Zr120–O149": 65}, "bonded_neighbours_Å": {"Hf97": "O91 2.03, O108 2.07, O102 2.09, O85 2.13, O112 2.19, O84 2.29, N141 2.37", "Zr120": "O108 2.14, O103 2.16, O112 2.22, O149 2.36, N132 2.28, N141 2.77, C123 2.57, C122 2.57, C124 2.62, C121 2.63, C125 2.65", "N141": "C142 1.47, C140 1.47, Hf97 2.37, Zr120 2.77", "O149": "H151 0.97, H150 0.98, Zr120 2.36", "H150": "O149 0.98"}, "hirshfeld_charges_e": {"N141": -0.24, "O149": -0.22, "H150": 0.11}, "gap_eV": {"r²SCAN+rVV10": 3.49, "HSE06-D3(BJ)": 4.49}, "dipole_e_Å": 0.38, "other_bonds_since_the_reactants": "Zr120–H135 parted"}, {"state": "the path's end", "is": "a minimum", "energy_eV": -1.27, "lengths_Å": {"H150–N141": 1.03, "Zr120–O149": 2.04, "O149–H150": 1.75, "Hf97–N141": 2.54, "Zr120–N141": 3.54}, "bonded_neighbours_Å": {"Hf97": "O108 2.02, O91 2.03, O102 2.11, O85 2.12, O112 2.19, O84 2.25, N141 2.54", "Zr120": "O149 2.04, O103 2.14, O112 2.24, O108 2.39, N132 2.21, C122 2.58, C123 2.59, C121 2.60, C124 2.60, C125 2.60", "N141": "H150 1.03, C140 1.47, C142 1.47, Hf97 2.54", "O149": "H151 0.96, Zr120 2.04", "H150": "N141 1.03"}, "hirshfeld_charges_e": {"N141": -0.13, "O149": -0.36, "H150": 0.05}, "gap_eV": {"r²SCAN+rVV10": 3.75, "HSE06-D3(BJ)": 4.78}, "dipole_e_Å": 0.3, "other_bonds_since_the_reactants": "Zr120–H135 parted"}, {"state": "the surface after the step", "is": "a minimum", "lengths_Å": {"Zr120–O149": 2.0}, "stiff_vibrations_per_cm": [3015, 3801], "bonded_neighbours_Å": {"Hf97": "O108 1.99, O91 2.03, O85 2.04, O102 2.11, O84 2.18, O112 2.18", "Zr120": "O149 2.00, O103 2.18, O112 2.25, O108 2.42, N132 2.25, C122 2.55, C123 2.57, C124 2.58, C121 2.59, C125 2.59", "O149": "H151 0.96, Zr120 2.00"}, "hirshfeld_charges_e": {"O149": -0.4}, "gap_eV": {"r²SCAN+rVV10": 3.66, "HSE06-D3(BJ)": 4.68}, "band_edges_from_the_vacuum_eV": {"r²SCAN+rVV10": {"highest_filled": -5.86, "lowest_empty": -2.2}, "HSE06-D3(BJ)": {"highest_filled": -6.5, "lowest_empty": -1.82}}, "dipole_e_Å": 0.07, "other_bonds_since_the_reactants": "Zr120–H135 parted"}, {"state": "the leaving gas", "is": "a molecule of C₂H₇N", "lengths_Å": {"H150–N141": 1.01}, "bonded_neighbours_Å": {"N141": "H150 1.01, C140 1.45, C142 1.45", "H150": "N141 1.01"}, "bader_charges_e": {"N141": -1.14, "H150": 0.39}, "hirshfeld_charges_e": {"N141": -0.17, "H150": 0.1}, "homo_lumo_gap_eV": {"r²SCAN+rVV10": 5.13, "HSE06-D3(BJ)": 5.61}}]}, "structures": {"about": "Positions in Å of the reacting groups and the atoms that hold them, with the vacuum along +z. The slab is periodic in its plane, so two bonded atoms may be printed a cell apart. The minima and saddles are r²SCAN+rVV10's.", "the path's start": "O84 7.78 1.29 14.22; O85 8.29 -1.22 14.45; O91 9.99 1.84 15.32; Hf97 8.90 0.22 15.89; O102 10.75 -0.75 16.04; O108 7.27 1.16 16.76; O112 8.00 -1.49 16.93; Zr120 6.70 -0.26 18.24; C140 9.70 1.56 18.75; N141 9.22 0.28 18.24; C142 10.14 -0.71 18.81; H143 10.71 1.80 18.37; H144 9.81 1.55 19.86; H145 9.03 2.38 18.50; H146 11.19 -0.45 18.59; H147 10.04 -0.77 19.90; H148 9.99 -1.71 18.40; O149 7.07 1.49 19.83; H150 8.00 1.43 20.08; H151 6.97 2.35 19.40", "the saddle": "O84 7.78 1.29 14.22; O85 8.29 -1.22 14.47; O91 9.99 1.85 15.32; Hf97 8.91 0.23 15.90; O102 10.74 -0.76 16.03; O108 7.25 1.15 16.75; O112 7.99 -1.46 16.95; Zr120 6.62 -0.27 18.22; C140 9.91 1.62 18.70; N141 9.32 0.36 18.24; C142 10.19 -0.67 18.82; H143 10.89 1.80 18.25; H144 10.07 1.63 19.79; H145 9.27 2.49 18.48; H146 11.24 -0.51 18.56; H147 10.12 -0.68 19.92; H148 9.94 -1.68 18.46; O149 7.21 1.46 19.71; H150 8.14 1.17 19.55; H151 7.15 2.32 19.26", "the path's end": "O84 7.78 1.28 14.22; O85 8.28 -1.23 14.50; O91 9.99 1.85 15.29; Hf97 8.88 0.26 15.89; O102 10.69 -0.79 16.06; O108 7.28 1.13 16.76; O112 7.99 -1.33 17.11; Zr120 6.32 -0.43 18.29; C140 10.23 1.95 18.74; N141 9.68 0.67 18.26; C142 10.40 -0.45 18.90; H143 11.15 2.19 18.22; H144 10.44 1.90 19.82; H145 9.50 2.75 18.60; H146 11.38 -0.59 18.46; H147 10.50 -0.28 19.98; H148 9.84 -1.38 18.76; O149 7.25 0.87 19.56; H150 8.75 0.65 18.70; H151 7.28 1.79 19.27"}, "notes_on_the_results": {"doubts": ["The path's start lies 0.78 eV above the adsorbed complex. No path up to it was converged, so a higher saddle may lie there. Or a much easier way may start from that complex.", "In the adsorbed complex, from which the barrier counts, the gas is bonded to Hf100 and not to the reacting site. It binds there by 1.00 eV in r²SCAN+rVV10, so much of that value may be its release, and not the reaction's own barrier.", "This path's product lies 0.8 eV above the lowest that was found in r²SCAN+rVV10, so the rise to it is this path's alone, and the step's may be far lower."]}, "run_times": ["search for the lowest product with the learned potential PET-MAD and D3(BJ), 2 runs (151 to 158 atoms): 549 to 657 s each on 16 vCPUs (AMD EPYC, Intel Xeon).", "first guesses at the step's saddles with the learned potential PET-MAD and D3(BJ), 2 runs (151 to 158 atoms): 642 to 904 s each on 16 vCPUs (AMD EPYC, Intel Xeon).", "relaxations with a learned potential, and not DFT, 3 runs (141 to 151 atoms): 30 to 79 s each on one shared H100.", "checks of the proposed structures with the learned potential PET-MAD and D3(BJ), 3 runs (151 to 158 atoms): 79 to 479 s each on 8 vCPUs (AMD EPYC).", "r²SCAN+rVV10 relaxation in VASP, with the learned potential PET-MAD choosing the steps, 16 runs (120 to 151 atoms): 458 to 1,815 s each on 32 vCPUs (AMD EPYC, Intel Xeon).", "r²SCAN+rVV10 single point in VASP, after a rough start in RPBE, 19 runs (120 to 151 atoms): 295 to 1,528 s each on 32 vCPUs (AMD EPYC, Intel Xeon).", "r²SCAN+rVV10 relaxation of a molecule in VASP, with the learned potential PET-MAD choosing the steps, 4 runs (3 to 38 atoms): 92 to 7,371 s each on 8 vCPUs (AMD EPYC, Intel Xeon).", "r²SCAN+rVV10 single point of a molecule in VASP, after a rough start in RPBE, 4 runs (3 to 38 atoms): 86 to 774 s each on 8 vCPUs (AMD EPYC, Intel Xeon).", "search for the step's paths with the learned potential PET-MAD and D3(BJ) (151 atoms): 8,203 s on 16 vCPUs (AMD EPYC).", "searches for saddles and their ends with a learned potential, and not DFT, 3 runs (151 atoms): 22 to 620 s each on one shared H100.", "turning groups about their bonds, with no energies: 3 s on 4 vCPUs (Intel Xeon).", "r²SCAN+rVV10 search for saddles and their ends in VASP, with the learned potential PET-MAD choosing the steps (151 atoms): 15,290 s on 32 vCPUs (Intel Xeon).", "rev-vdW-DF2 single point in VASP, after a rough start in RPBE, 6 runs (141 to 151 atoms): 323 to 1,456 s each on 16 vCPUs (AMD EPYC, Intel Xeon).", "RPBE single point in VASP, after a rough start in RPBE, 6 runs (141 to 151 atoms): 387 to 1,486 s each on 16 vCPUs (AMD EPYC, Intel Xeon).", "HSE06-D3(BJ) single point in VASP, after a rough start in RPBE, 6 runs (141 to 151 atoms): 1,061 to 3,994 s each on 32 vCPUs (AMD EPYC, Intel Xeon).", "rev-vdW-DF2 single point of a molecule in VASP, after a rough start in RPBE, 2 runs (3 to 10 atoms): 31 to 104 s each on 8 vCPUs (AMD EPYC, Intel Xeon).", "RPBE single point of a molecule in VASP, after a rough start in RPBE, 2 runs (3 to 10 atoms): 17 to 31 s each on 8 vCPUs (AMD EPYC).", "HSE06-D3(BJ) single point of a molecule in VASP, after a rough start in RPBE, 2 runs (3 to 10 atoms): 25 to 105 s each on 8 vCPUs (AMD EPYC, Intel Xeon).", "r²SCAN+rVV10 force constants by finite differences in VASP, 5 runs (141 to 151 atoms): 4,358 to 13,734 s each on 32 vCPUs (AMD EPYC, Intel Xeon).", "r²SCAN+rVV10 force constants by finite differences in VASP, 2 runs (3 to 10 atoms): 363 to 1,952 s each on 8 vCPUs (AMD EPYC, Intel Xeon)."]}